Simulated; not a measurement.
{"material": "amorphous Sn₇₉Ga₁₃In₈ oxide", "nominal_atomic_percent": {"Ga": 4.49, "In": 2.76, "O": 65.46, "Sn": 27.29}, "how_its_cells_were_made": "The learned potential PET-MAD-S 1.6 cooled 6 melts of about 100 atoms (starting temperature 3300 to 3700 K) at 73 to 81 K/ps, with its pressure corrected to DFT's, to 45% of their starting temperature, and then to 300 K in a few ps. VASP, in r²SCAN+rVV10 without spin, then relaxed each glass's atoms and volume at 0 K. Springs kept the hot anions from pairing. So fast a quench leaves more disorder than a real glass has, and the composition may really crystallise or unmix.", "cell": "Number 1 of 6. One cell's values scatter about the glass's.", "atoms_in_the_cell": {"Ga": 5, "In": 3, "O": 66, "Sn": 27}, "structure": {"method": "A learned potential's quench, last relaxed in r²SCAN+rVV10 by our DFT code.", "cubic_cell_side_angstrom": 10.77, "positions_angstrom": {"Ga": [[6.37, 10.41, 10.37], [6.46, 6.7, 4.57], [6.07, 4.22, 2.31], [0.5, 6.15, 5.22], [8.64, 5.06, 3.49]], "In": [[5.41, 9.54, 4.76], [0.64, 2.26, 10.19], [0.63, 7.87, 8.36]], "O": [[4.06, 8.97, 6.25], [9.74, 6.47, 4.03], [2.56, 0.34, 1.89], [7.93, 5.15, 1.72], [9.0, 3.06, 0.29], [5.11, 5.96, 5.7], [0.24, 8.77, 10.29], [5.32, 2.95, 3.45], [3.61, 1.01, 7.38], [1.4, 2.17, 3.3], [9.04, 9.18, 4.28], [2.55, 1.26, 9.94], [0.48, 8.81, 2.29], [6.4, 0.3, 5.72], [1.51, 3.32, 8.53], [1.69, 9.67, 7.68], [1.45, 6.46, 9.74], [5.03, 7.75, 3.71], [7.48, 7.44, 3.07], [0.6, 3.9, 0.81], [8.42, 6.08, 6.31], [2.55, 7.13, 7.31], [3.42, 2.22, 5.08], [7.4, 1.09, 3.16], [3.01, 8.15, 1.89], [3.1, 9.15, 10.34], [3.09, 4.24, 6.68], [5.11, 5.83, 1.97], [5.47, 2.47, 9.15], [5.99, 3.52, 0.53], [0.35, 5.47, 7.09], [10.64, 0.92, 1.01], [6.89, 8.21, 5.58], [10.34, 0.68, 9.14], [8.88, 2.17, 5.63], [9.29, 7.97, 8.08], [3.35, 4.73, 3.83], [0.16, 7.94, 6.09], [4.96, 0.65, 0.55], [4.33, 5.86, 8.48], [3.56, 4.19, 10.05], [2.06, 7.12, 4.57], [7.25, 4.4, 8.75], [5.28, 10.5, 8.77], [4.67, 10.59, 3.17], [8.89, 9.98, 1.66], [3.3, 2.89, 1.69], [10.44, 6.57, 1.46], [1.87, 10.28, 4.55], [8.3, 7.67, 0.6], [9.36, 3.36, 3.06], [10.03, 0.81, 3.65], [9.29, 5.86, 9.56], [5.81, 3.07, 6.52], [6.87, 4.93, 4.05], [9.52, 3.13, 8.4], [2.18, 5.86, 1.82], [6.37, 7.82, 8.06], [9.1, 10.34, 6.49], [5.78, 9.0, 0.82], [0.71, 4.44, 4.38], [7.68, 0.99, 0.14], [0.55, 1.8, 6.29], [7.89, 9.58, 9.61], [7.61, 1.33, 8.15], [6.32, 6.43, 10.34]], "Sn": [[2.04, 8.77, 5.81], [7.57, 2.63, 9.68], [1.37, 7.52, 0.78], [3.98, 9.79, 1.32], [7.81, 7.54, 9.39], [8.26, 0.32, 4.76], [8.86, 8.2, 6.11], [9.53, 1.32, 7.41], [3.73, 1.59, 3.22], [9.61, 4.99, 0.58], [10.58, 2.62, 4.54], [0.88, 10.7, 2.85], [9.33, 8.12, 2.52], [4.67, 3.96, 5.22], [4.1, 2.35, 10.69], [8.81, 1.51, 1.87], [6.48, 7.19, 1.4], [5.71, 1.29, 7.37], [2.34, 2.43, 6.85], [3.18, 10.41, 8.84], [3.49, 6.62, 3.17], [9.59, 10.16, 10.55], [9.2, 4.98, 7.74], [4.71, 7.28, 7.18], [2.36, 5.21, 8.37], [1.79, 4.05, 2.51], [5.47, 4.78, 9.65]]}}, "density": {"method": "The volume that VASP's r²SCAN+rVV10 gave after the learned potential's quench.", "known_error": "It was 4% from the measured density (root mean square) in 45 oxide glasses and dense films.", "g_per_cm3": 6.58}, "thermal_conductivity": {"method": "Calculated by the harmonic theory of Allen and Feldman, in r²SCAN+rVV10 without spin, by our plane-wave PAW DFT code. That relaxed the cell's atoms again at its volume, to 0.003 eV/Å, and found its force constants by perturbation theory, at 500 eV and Γ. They were interpolated to 4×4×4 wavevectors, with the long-ranged forces of the Born charges. A mode's diffusivity sums its couplings to the others by the heat flux, and we gave that sum's delta function a Gaussian's standard deviation of 1.1 meV, which is four spacings of the lower half of the modes. The modes have Bose–Einstein statistics, and the structure is frozen at every temperature. Anharmonicity, the long free paths of sound waves, any electrons' heat and a film's interfaces are left out.", "known_error": "It usually reads low, and it failed its check on films. For about 55 bulk oxide glasses at room temperature, it gave a median 0.8 of the measured value, and 0.65 to 1.1 for eight in ten. About a quarter of those were measured as diffusivities, which we multiplied by our own heat capacities. For 19 oxide and nitride films the median was 0.8 too, but that range was 0.5 to 1.6, and it predicted the changes between one laboratory's films no better than assuming none. In–Zn and In–Ga–Zn oxides read 0.45 to 0.75, and no oxide of Hf or Zr could be checked. Other temperatures are nearly unchecked, and the cold values can be much lower still, as Si₃N₄'s was at 100 K.", "at_300_k_w_per_m_k": 0.88, "along_x_y_and_z_at_300_k_w_per_m_k": [0.825, 0.875, 0.94], "by_temperature_w_per_m_k": {"100 K": 0.464, "150 K": 0.626, "200 K": 0.741, "250 K": 0.823, "300 K": 0.88, "400 K": 0.952, "500 K": 0.991, "600 K": 1.01}}, "dielectric_response": {"method": "Perturbation theory in r²SCAN+rVV10 by our DFT code, on a shifted 2×2×2 mesh, with the ions' part from the harmonic modes at Γ. One soft mode can dominate that part in a cell.", "known_error": "These weren't themselves checked against measurements. In 356 oxide cells both constants were a median 2% above those of a method in VASP, whose static constant erred by about 25% against measured oxides. That one was 1.6 to 1.8 times too high for five of nine films with much La or Zr, and only 0.4 to 0.6 of the four highest measured constants, those of Nb₂O₅, SrTa₂O₆, LaLuO₃ and a bismuth borate.", "electronic_dielectric_constant": 4.38, "static_dielectric_constant": 16.6, "mean_born_charges_e": {"Ga": 3.14, "In": 3.43, "O": -2.1, "Sn": 4.17}}, "run_times": ["r²SCAN+rVV10 relaxation, perturbation theory with a field and Allen–Feldman sums in our DFT code (101 atoms): 633 s on 16 vCPUs (AMD EPYC)."]}